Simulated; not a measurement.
{"formula": "SrS2", "space_group": "I4/mcm", "property": "band gap", "method": {"name": "HSE06, without phonons or spin–orbit coupling, but for the values that name the coupling", "program": "our DFT code", "known_error": "In our tests on 150 semiconductors to which it gave 1 to 4 eV, HSE06 missed the measured gap by 0.3 eV on average, and was up to about 1 eV too narrow in ionic ones."}, "notes": ["HSE06's band edges were sought on its k-mesh, at points where the ground state's bands lie at or near their edges, and where its own levels pointed to a narrower gap. So a place that symmetry doesn't fix is usually taken from those bands, and is only rough.", "Coordinates of k are in the reciprocal axes of the conventional cell.", "The remaining notes are on the crystal's structure and ground state.", "The measured crystal that matches it was made under high pressure, and may be only metastable at normal pressure."], "caution": "The crystal's structure or ground state is in some doubt; see the notes after the results.", "structure": {"cell": {"a": 6.128, "c": 7.682}, "sites": [["Sr", "4a", 0, 0, 0.25], ["S", "8h", 0.1219, 0.6219, 0]], "relaxed_in": "r²SCAN", "starting_structure": "a measured one from the Crystallography Open Database"}, "values": {"band_gap_eV": 2.35, "gap_type": "indirect", "valence_top_at": "zone-boundary point k = (0, 0, 1)", "conduction_bottom_at": "near k = (0.28, 0.28, 0)", "least_direct_gap_eV": 3.04, "least_direct_gap_at": "Γ", "band_gap_with_spin_orbit_eV": 2.35}, "measured": ["Measured on SrS2 (C2/c): band gap 2.47 eV (nanostructure, diffuse reflectance)."], "ground_state": {"method": "r²SCAN", "program": "our DFT code", "energy_above_hull_meV_per_atom": 22, "band_gap_eV": 1.67, "magnetic_order": "none"}, "notes_on_the_results": {"notes": ["Spin–orbit coupling doesn't change the gap in r²SCAN on this structure, and so is taken not to change HSE06's.", "The remaining notes are on the crystal's structure and ground state.", "Only estimates put some other structures of this formula higher, so one may still be lower. They rest partly on a stored DFT result in ABINIT's r²SCAN, shifted by a fit to the scale of our DFT code's r²SCAN, and partly on a structure that a learned potential relaxed, and DFT didn't."]}, "run_times": {"this_property": ["Our DFT code, HSE06 single point with band energies (6 atoms, 75 k-points, bands at 4 k-points): 28 s on 16 vCPUs (Intel Xeon).", "Our DFT code, r²SCAN+SOC single point with band energies (6 atoms, 75 k-points, with a search for the band edges): 14 s on 16 vCPUs (AMD EPYC).", "Together these used 11 vCPU-minutes.", "Of these, the runs added for a study of the band edges with spin–orbit coupling used 3.7 vCPU-minutes."]}}